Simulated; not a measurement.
{"formula": "CsSmGeSe4", "space_group": "P2_12_12_1", "property": "an insulator's band gap by Slater's half-occupation idea, a semilocal stand-in for GW", "method": {"name": "the DFT-1/2 method, starting from the crystal as relaxed in r²SCAN+rVV10", "program": "VASP 6.6.1; Quantum ESPRESSO 7.5 for the free atoms' tabulated potentials", "run_in": "PBEsol-1/2", "in_general": "Ferreira, Marques and Teles's method (2008) adds to PBEsol the change in an atom's potential on losing half an electron, cut off to give the widest gap. It is self-consistent, without spin–orbit coupling. Against Tran and Blaha's measured gaps (2017), ours average 0.3 eV too wide for 32 semiconductors (at worst 1.0), and too narrow for five wide-gap oxides (0.5), seven wide-gap halides (1.0), and copper(I) oxide and halides (0.9). Quantum ESPRESSO's atomic code gives that change in the potential, and VASP the levels. Our own scripts trim the change, add it to the PAW data, choose the shells and radii, and find the band edges.", "caveats": ["Its base functional and its rule for d shells were kept here partly because the alternatives overshot measured gaps further, and this crystal may have been among those compared.", "Our PAW files hold the 4f electrons of Sm in the core, as those of a trivalent ion, so its 4f moments and levels are left out unless a method treats that shell by name."]}, "values": {"band_gap_in_PBEsol-1/2_in_eV": 2.58, "excess_of_the_least_direct_gap_over_the_band_gap_in_PBEsol-1/2_in_eV": 0}, "structure": {"cell": {"a": 6.713, "b": 7.075, "c": 18.255}, "sites": [["Cs", "4a", -0.0012, 0.0085, 0.0304], ["Sm", "4a", 0.2066, 0.5165, 0.7265], ["Ge", "4a", 0.2113, 0.0186, 0.336], ["Se", "4a", 0.0541, 0.7385, 0.8568], ["Se", "4a", 0.0636, 0.5154, 0.0867], ["Se", "4a", 0.0953, 0.2574, 0.8498], ["Se", "4a", 0.1037, 0.0812, 0.2161]], "relaxed_in": "r²SCAN+rVV10", "starting_structure": "a measured one from the Crystallography Open Database"}, "notes_on_the_results": {"notes": ["Band gap in PBEsol-1/2, by VASP, on the structure that r²SCAN+rVV10 gave: 2.58 eV, direct, at Γ.", "In plain PBEsol, the valence top's projection on the atoms' orbitals is 88% Se p. Half an electron was taken from Se 4p.", "The radius was scanned on a coarser k-mesh, where plain PBEsol gives a gap of 1.65 eV. With Se 4p's potential cut off at 1.66, 1.94 and 2.27 Å, the gap is 2.48, 2.57 and 2.39 eV, so 1.89 Å was taken, at the peak of a curve through those.", "With the correction, the projection is 91% Se p at the valence top, and 38% Se p, 37% Ge s and 14% Sm d at the conduction bottom.", "Band gap in r²SCAN+rVV10 itself, by our DFT code in the ground state: 2.05 eV, indirect, from Γ to the zone-boundary point k = (0.5, 0, 0). Here k is in the reciprocal axes of the conventional cell."]}, "run_times": {"this_calculation": ["VASP, PBEsol-1/2 ground state and band-edge search, with the coarser runs that choose the correction (28 atoms, 12 k-points): 13 min on 16 vCPUs (Intel Xeon)."]}}